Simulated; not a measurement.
{"formula": "Ag7SnTe6", "space_group": "R3", "property": "orbital make-up of the electronic states", "method": {"name": "r²SCAN+rVV10, with Löwdin's projections of the states", "program": "our DFT code", "known_error": "In our tests on 61 crystals, our DFT code and VASP agreed within 0.05 eV on a centre and 1 point on a share nine times in ten, but another choice of orbitals often changes a share by 10 to 60% of itself, and typically moves a centre by 0.1 eV, or by 0.3 for an early metal's d and 0.7 for a metal's p."}, "notes": ["Our DFT code projects the states on free atoms' orbitals, made orthogonal by Löwdin's method, and our own script averages over energy, so counts and shares are approximate.", "A shell's centre is the mean energy of the middle 80% of its filled states, over all its element's atoms, and its marks are the means around their 10% and 90% points. Its count includes its share of the bonds, so a formally empty shell has one too.", "Energies are from the Fermi level, and states are counted down to −12 eV, or −17 for Sn 5s, Sn 5p, Te 5s and Te 5p. A shell may have gaps between its marks, so its centre is a mean and needn't be a level. Weight in a distant band can pull a mark far out, and the centre too.", "Densities of states are of both spins, and are converged to about 5%, except beside narrow peaks and in dips. Those at the Fermi level are averaged over about 0.1 eV, so beside a steep edge they take in its tail.", "The rest of the states lies in shells that aren't named, such as most elements' outer s, or in no orbital, as between the atoms. Most metals' empty p shells aren't projected on, so their neighbours' counts and shares take in part of that weight.", "These states are calculated without spin–orbit coupling, which would split Sn 5p and Te 5p."], "values": {"filled_shells": {"Ag 4d": {"electrons_per_atom": 9.9, "centre_eV": -4.31, "lower_mark_eV": -5.2, "upper_mark_eV": -2.9}, "Sn 5s": {"electrons_per_atom": 1.6, "centre_eV": -6.85, "lower_mark_eV": -10.9, "upper_mark_eV": -2.1}, "Sn 5p": {"electrons_per_atom": 2.1, "centre_eV": null, "lower_mark_eV": null, "upper_mark_eV": -1.2}, "Te 5s": {"electrons_per_atom": 1.8, "centre_eV": -11.26, "lower_mark_eV": -11.9, "upper_mark_eV": -6.8}, "Te 5p": {"electrons_per_atom": 4.6, "centre_eV": -2.67, "lower_mark_eV": -5.4, "upper_mark_eV": -0.5}}, "states_at_the_fermi_level_per_eV_per_atom": 0.45, "mean_states_per_eV_per_atom_in_ranges_from_the_fermi_level": {"−1.5 to 0 eV": 0.64, "−0.3 to 0 eV": 0.51, "0 to 0.3 eV": 0.44, "0 to 1.5 eV": 0.14}, "shares_at_the_fermi_level_percent": {"Te 5p": 73, "Ag 4d": 15, "Sn 5s": 3, "Sn 5p": 2, "Te 5s": 1, "the rest": 6}, "states_at_the_fermi_level_per_eV_per_atom_of_its_element": {"Ag 4d": 0.14, "Sn 5s": 0.22, "Sn 5p": 0.12, "Te 5s": 0.01, "Te 5p": 0.76}}, "structure": {"cell": {"a": 7.492, "c": 22.649}, "sites": [["Ag", "3a", 0, 0, 0], ["Ag", "9b", 0.0056, 0.322, 0.5322], ["Ag", "9b", 0.0084, 0.6805, 0.8018], ["Sn", "3a", 0, 0, 0.6665], ["Te", "9b", 0.0068, 0.6688, 0.9272], ["Te", "9b", 0.0045, 0.3311, 0.0735]], "relaxed_in": "r²SCAN+rVV10", "starting_structure": "a calculated one from the Alexandria database"}, "ground_state": {"method": "r²SCAN+rVV10", "program": "our DFT code", "energy_above_hull_meV_per_atom": 62, "magnetic_order": "none"}, "notes_on_the_results": {"notes": ["Part of Sn 5p lies far down, among the s bands, which pull its lower mark down to −11.4 eV, and can pull its centre too, which comes out at −4.52 eV, so neither is given as a value.", "Within 1.5 eV of the Fermi level the density of states, per eV and atom and averaged over about 0.1 eV, is highest (0.84) at −1.20 eV. Unaveraged, it is under 0.002, as in a gap or a very light band, from about +0.63 to +1.68 eV."]}, "run_times": {"this_property": ["Our DFT code, r²SCAN+rVV10 single point with density of states (14 atoms, 6×6×6 k-mesh, 11×11×11 k-mesh for the density of states): 88 s on 16 vCPUs (AMD EPYC)."]}}